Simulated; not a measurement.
{"formula": "Th2CH2", "space_group": "P-3m1", "property": "optical response and colour of a metal", "method": {"name": "r²SCAN", "program": "dft", "known_error": "In our tests on 21 metals, its reflectance near 633 nm missed the measured one by 4 percentage points in the median, but by 19 to 28 in copper, TiN and AuAl₂, and in an earlier test by 38 in VN."}, "notes": ["The spectrum is that of independent particles, without local fields or spin–orbit coupling. The free electrons' damping isn't calculated, but taken as 0.1 eV. The transitions between bands are smeared by 0.1 eV, and their lifetimes, which would smooth peaks and dips, are left out.", "A reflectance is a flat surface's at normal incidence, and the colour is that of its mirror reflection in daylight. They and ε are means over polarisations. The film is free-standing and has that mean ε, and the sunlight is AM1.5G. The sphere is far smaller than the wavelength, and a value for a range is a mean over photon energy. The dip is the lowest clear local minimum from 390 to 750 nm, and its place is only rough.", "The lowest plasmon is taken as the first energy at which ε₁ rises through zero with an ε₂ under 2, or under 5 if that zero is sharp. The strongest peak of energy loss can lie far higher. Over 8 eV ε₁ often grazes zero, so the plasmon can be many eV wide, and another zero could have counted. Its energy hasn't been tested against measurement."], "values": {"unscreened_plasma_energy_of_free_electrons_eV": 3.58, "least_unscreened_plasma_energy_over_polarisations_eV": 3.43, "polarisation_of_plasmon_and_onset": "along c", "lowest_plasmon_eV": 14.19, "interband_onset_eV": null, "reflectance_percent": {"450 nm": 29, "550 nm": 35, "633 nm": 45, "650 nm": 47}, "permittivity_at_633_nm": {"ε1": -1.3, "ε2": 9.9}, "dip_in_reflectance": {"wavelength_nm": 410, "reflectance_percent": 25}, "interband_ε2": {"0.5 eV": 18, "0.75 eV": 23, "1 eV": 21, "1.25 eV": 17, "1.5 eV": 15, "2 eV": 9.2, "3 eV": 5.2, "5 eV": 4.1}, "plasmonic_quality_−ε1/ε2_at_633_nm": 0.13, "colour_CIELAB": {"L*": 67, "a*": 5, "b*": 11, "C*": 12}, "sunlight_absorbed_by_an_opaque_piece_percent": 54, "daylight_through_a_10_nm_film_percent": 48, "width_of_hyperbolic_range_eV": 0.0, "absorption_of_a_small_sphere_in_water_um2_per_um3": {"400 to 700 nm": 22, "700 to 1350 nm": 8.5}, "mean_interband_ε2_from_800_to_2500_nm": 20}, "structure": {"cell": {"a": 3.814, "c": 6.313}, "sites": [["Th", "2d", "1/3", "2/3", 0.2314], ["C", "1a", 0, 0, 0], ["H", "2d", "1/3", "2/3", 0.6174]], "relaxed_in": "r²SCAN", "starting_structure": "a calculated one from the Alexandria database"}, "ground_state": {"method": "r²SCAN", "program": "dft", "energy_above_hull_meV_per_atom": 0, "magnetic_order": "none"}, "notes_on_the_results": {"notes": ["The free electrons' plasma energy is 3.58 eV (3.4 across c and 3.9 along c). The plasmon is given for light polarised along c, where the crystal conducts best. That polarisation's ε₁ first rises through zero at 2.08 eV, but with an ε₂ of 5.2 that is too damped to count as a plasmon. The lowest zero that is sharp, or has little loss, is the plasmon at 14.19 eV. By axis, the lowest plasmons are: 5.10 eV (a zero at 0.70 eV is too damped) across c and none under 8 eV (a zero at 2.08 eV is too damped) along c.", "Up to 8 eV, the mean ε₂ of the transitions between bands has local peaks of 23 at 0.8 eV and 13 at 4.2 eV. For light polarised along c, the ε₂ of the transitions between bands is already over 1 at 0.3 eV, the lowest energy that is looked at, so no onset is given. A clear window, in which it stays under 1 just above the plasmon, is looked for only where the plasmon lies under 5 eV.", "At 633 nm, depending on the polarisation, it reflects 47% across c and 39% along c, a contrast of 8 points.", "Between 0.5 and 5 eV, a small sphere of it in water absorbs with its most prominent peak at 4.96 eV, where its cross-section for each volume is 84 μm² per μm³ and ε is −1.5 + 4.4i for the polarisation that absorbs most. The sphere's plasmon needs ε₁ near −3.5 and a small ε₂.", "From 0.70 eV to 1.74 eV, ε₁ is negative for one polarisation and positive for another, and that is the widest of several such stretches. But to count as hyperbolic it has to be larger in size than ε₂ in both, and no such range is 0.05 eV wide. Within that stretch it comes nearest at 1.32 eV, where ε is 3.6 + 18i across c and −7.5 + 16i along c."]}, "run_times": {"this_property": ["r²SCAN single point with independent-particle optics (5 atoms, 972 k-points, 65 bands, k·p interpolation between the k-points): 19 s on 4 vCPUs (AMD EPYC)."]}}